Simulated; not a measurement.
{"formula": "Nb", "space_group": "Fddd", "property": "relaxed structure and formation energy", "method": {"name": "r²SCAN", "program": "dft", "known_error": "On elements in our tests, it missed measured volumes by 1.5% on average. Its competing phases and elements may have used one too. Put on one zero, their energies agreed within 0.13 meV per atom in nine of ten, but about one magnetic run in fifty ended in another state."}, "notes": ["A learned potential took the relaxation's first steps, and DFT finished it. No distortion of lower symmetry was looked for, except any that an order of spins or orbitals brings, so the crystal may be unstable against one.", "The hull is built from a list of measured and predicted phases of these elements, in the same method. Most of those were relaxed by a learned potential and then loosely by DFT, which in a few left the potential's cell as it was.", "In our tests the cohesive energies of 22 transition metals missed by 0.4 eV per atom on average, and a compound carries its elements' errors in proportion.", "The states at the Fermi level are averaged over about 0.1 eV.", "The formation energy is relative to bcc Nb."], "structure": {"origin_choice": 2, "cell": {"a": 2.743, "b": 5.41, "c": 9.892}, "sites": [["Nb", "8a", 0.125, 0.125, 0.125]], "relaxed_in": "r²SCAN", "before_relaxation": {"source": "a calculated one from the Alexandria database", "space_group": "Fddd", "origin_choice": 2, "cell": {"a": 2.768, "b": 5.425, "c": 9.871}, "sites": [["Nb", "8a", 0.125, 0.125, 0.125]]}}, "values": {"formation_energy_eV_per_atom": 0.142, "energy_above_hull_meV_per_atom": 142, "cohesive_energy_eV_per_atom": 6.29, "band_gap_eV": 0.0, "states_at_fermi_level_per_eV_per_atom": 1.08, "unenhanced_sommerfeld_coefficient_mJ_per_K2_per_mol_of_atoms": 2.54, "density_g_per_cm3": 8.41, "volume_Å3_per_atom": 18.35, "magnetic_order": "none", "dimensions_of_bonding": 3, "is_polar": false, "nearest_neighbours_Å": {"Nb–Nb": 2.74}, "neighbours": {"Nb": "14 Nb (10 at 2.74 to 3.03 and 4 at 3.49 Å)"}}, "measured": ["Measured on Nb (Im-3m): Sommerfeld coefficient 7.8 mJ/(K²·mol of atoms) (normal state, critically selected value, low-temperature calorimetry).", "Measured on Nb (bcc, Im-3m): Sommerfeld coefficient 7.8 mJ/(K²·mol of atoms).", "Measured on Nb (Im-3m): band gap 0 eV (a metal, no gap).", "Measured on Nb (Im-3m): cohesive energy 725.9 kJ/mol, or 7.523 eV per atom (atomisation enthalpy at 298 K).", "Measured on Nb (Im-3m): cohesive energy 721.3 kJ/mol (atomization enthalpy at 298 K).", "Measured on Nb (Im-3m): cohesive energy 7.57 eV per atom (0 K).", "Measured on Nb (cubic, Im-3m): density 8.57 g/cm³ (298 K).", "Measured on Nb (bc cubic, Im-3m): density 8.57 g/cm³ (293 K).", "Measured on Nb (cubic, Im-3m): density 8.55 g/cm³.", "Measured on Nb (Im-3m): volume 18.07 Å³/atom (diffraction).", "Measured on Nb (Im-3m): volume 17.98 Å³/atom (diffraction).", "Measured on Nb (Im-3m): volume 18.56 Å³/atom (diffraction)."], "notes_on_the_results": {"notes": ["Another structure of this formula, a measured one (COD 9008546) in space group Im-3m, lies 142 meV per atom below the crystal. That structure has a formation energy of 0.000 eV per atom and 18.0 Å³ per atom, and is listed with 1 atom in its primitive cell. On its own mesh of k-points, that structure's gap is zero in r²SCAN.", "No lower state came from starting with parallel or opposed spins."]}, "run_times": {"relaxation_and_ground_state": ["The learned potential PET-MAD, first guess at the structure, which DFT may not use (2 atoms): 11 s on 4 vCPUs (AMD EPYC).", "r²SCAN single point, 6 runs: from 5 s (2 atoms, 320 k-points, spin-polarised) to 17 s (4 atoms, 960 k-points, spin-polarised, light settings) on 4 vCPUs (AMD EPYC), summing to 59 s.", "r²SCAN single point (4 atoms, 960 k-points, spin-polarised, light settings): 9 s on 16 vCPUs (AMD EPYC).", "r²SCAN relaxation (2 atoms, 2,592 k-points, 6 steps): 15 s on 4 vCPUs (AMD EPYC).", "r²SCAN relaxation (2 atoms, 6,144 k-points, 6 steps): 10 s on 16 vCPUs (AMD EPYC).", "r²SCAN single point with band energies (2 atoms, 1,296 k-points, bands at 911 k-points): 13 s on 4 vCPUs (AMD EPYC).", "Together these used 12 vCPU-minutes."]}}